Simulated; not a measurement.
{"formula": "Y2TaIr3", "space_group": "P6_3/mmc", "property": "Mössbauer parameters", "of": {"nucleus": "193Ir"}, "method": {"name": "r²SCAN", "program": "dft", "known_error": "These runs use's own PAW data, which differ from the ground state's."}, "notes": ["Spin–orbit coupling is left out, which can move the gradients at and beside Ta and Ir. In our tests it moved some heavy elements' by next to nothing, and Bi's in Bi₂Se₃ by over half."], "structure": {"cell": {"a": 5.612, "c": 8.235}, "sites": [["Y", "4f", "1/3", "2/3", 0.0627], ["Ta", "2a", 0, 0, 0], ["Ir", "6h", 0.8274, 0.6548, 0.25]], "relaxed_in": "r²SCAN", "starting_structure": "a guess, made by putting other elements into another crystal's structure, and relaxing or resizing it with learned potentials"}, "values": {"sites": {"Ir": {"isomer_shift_mm_per_s": 1.25, "quadrupole_splitting_mm_per_s": 2.64, "Vzz_1e21_V_per_m2": 16.0, "asymmetry": 0.67, "Vzz_axis": "along c"}}}, "ground_state": {"method": "r²SCAN", "program": "dft", "energy_above_hull_meV_per_atom": 0, "magnetic_order": "none"}, "notes_on_the_results": {"notes": ["The parameters are for atoms at rest. Velocities are for the γ ray of 73 keV. The splitting has the sign of eQVzz, for the ground level's tabulated quadrupole moment Q of +751 mb (Stone, IAEA, INDC(NDS)-0833, 2021).", "By Löwdin's projections in the DFT code, Ir's d orbitals hold 7.97 electrons, and dxy + dx²−y² − (dxz + dyz)/2 − dz² is −0.05, with z along the axis of Vzz. These counts move charge from anions to cations, so they compare only between sites with like neighbours, and to about 0.03 electron. A positive imbalance makes Vzz more positive, but uneven p orbitals, which aren't counted, often outweigh it.", "The isomer shift is against Ir metal, from the density at the nucleus by a straight line that is fitted to the measured shifts of 7 sites. So few sites make the known error itself unsure, and five of them are complex ions, which we calculated in salts of our own choice."]}, "run_times": {"this_property": ["r²SCAN single point with electric field gradients (12 atoms, 1,152 k-points): 2.0 min on 4 vCPUs (Intel Xeon).", "r²SCAN single point with electric field gradients on a coarser k-mesh as a check (12 atoms, 486 k-points): 2.4 min on 4 vCPUs (Intel Xeon).", "r²SCAN single point (12 atoms, 486 k-points): 32 s on 4 vCPUs (AMD EPYC).", "Together these used 20 vCPU-minutes."]}}